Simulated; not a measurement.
{"property": "core-level binding energies and their shifts (XPS)", "surface": "bare β-Si₃N₄(0001)", "species": "GaMe3 (trimethylgallium), after a reaction on the surface. It is split into Ga (bonded to the surface's N) and 3 × CH3 (bonded to the surface's Si). Within the adsorbate 3 Ga–C bonds opened.", "structure_from": "r²SCAN+rVV10 in our DFT code relaxed it, after a search with a learned potential. That search was for the whole adsorbate and met this product on the way, so other products may lie lower, and the barrier to it wasn't calculated. In that functional it lies at -7.08 eV from the clean slab and the free adsorbate.", "series": ["Core levels of the products of the adsorption of the compounds MMe3 on bare β-Si₃N₄(0001), changing the central atom M", "Core levels of the products of the adsorption of GaMe3 on β-Si₃N₄(0001), changing how the surface is ended"], "slab": "The slab was cut from the bulk crystal, with five atomic planes. Its lowest layers are held at the bulk's places, and their cut bonds are capped with H. Its top was annealed with the learned potential PET-MAD-S 1.6, and r²SCAN+rVV10 then chose among several forms. Here its cell has 45 Si, 60 N, 27 H, Ga and 3 C in all, on 1.50 nm², which makes 0.67 of the added species per nm². This is the cleaved face, whose threefold Si and twofold N atoms have states in the gap. The crystal's own narrow channels run straight through the slab, to its held back. The clean face is metastable, as a rearranged form of a slab of 123 atoms lies about 1.5 eV lower in r²SCAN+rVV10.", "definition": "A binding energy is the energy that takes one electron out of that atom's core shell, with the other electrons relaxed and the nuclei held, as in the main line of an X-ray photoelectron spectrum (XPS). It counts from the clean face's vacuum level, with the substrate's own lines held where they are on the clean face, as spectra are aligned in practice. A measured spectrum counts from the sample's Fermi level, and so lies several eV lower, so it's the distances between the lines here, the substrate's included, that compare with one. A shift is this line less the other, so that a positive one is a higher binding energy. Its initial-state part is the change in the depth of the shell's Kohn–Sham level without a hole, and its final-state part is the rest, which is negative where the hole is better screened. Satellites, multiplets and vibrations are left out.", "method": "Plane-wave PAW DFT in VASP 6.6.1, in r²SCAN, HSE06 and PBEsol, all on that one structure, with a cutoff of 450 eV, real-space projectors, Gaussian smearing of 0.05 eV, the Γ point, and the Coulomb kernel cut off across the vacuum. The PAW files are Si_GW, N_GW, H, Ga_d and C. Each energy is the difference of two self-consistent total energies, with and without the hole (ΔSCF). The hole is spherical and has no spin, and the rest of the core is frozen. The runs have no spin. The electron leaves the slab. Our own classical correction turns the thin slab, with a hole in every cell, into a thick solid with one hole. It treats the hole as a charge in a layered dielectric (after Komsa and Pasquarello, Phys. Rev. Lett. 110, 095505, 2013), whose permittivity is the slab's own answer to a field in r²SCAN. With a hole the bands' fillings are held, with few or no empty bands, so VASP's warnings of too few bands and of their order are expected. The energy is minimised until a step gains under 3 meV, or for at most 16 steps (twice, if those still gain over 30), in PBEsol from the ground state's orbitals, and then in each other functional from the last one's. That aims at the state which grows out of the ground state, though where the hole pulls an empty level down, electrons can drift into it. Charges are Bader's, from critic2, and count the hole's own. They're only a rough guide to a shift, since a hole makes its atom's basin swell, and the border between two atoms of one element moves easily. So a species' gain of Bader electrons overstates what the hole draws from the slab, most of all where its atom is bonded to the surface. A bond here is a distance within about 0.4 Å of the sum of two covalent radii.", "scale": "The calculation gives only differences, so each functional is made to match one measured line of each element, which no shift depends on: Ga 2p3/2 at 1116.4 eV from the Fermi level in gallium (as given by the X-Ray Data Booklet), with HSE06 made to match r²SCAN on GaMe3 gas instead; C 1s at 290.84 eV in CH4 gas (as given by Wang and Chong, 2025); Si 2p3/2 at 107.1 eV in SiH4 gas (our estimate from the 107.3 eV that Ozaki et al., 2016 give for Si 2p, which we take for the doublet's centre); N 1s at 405.52 eV in NH3 gas (as given by Jana and Herbert, 2023). ", "known_errors": "Our lab check was on OH, water and small molecules on oxides, half of them on TiO₂. r²SCAN missed 14 measured shifts between two lines of one element in one sample by 0.30 eV on average, or 11% of their mean size (HSE06 by 0.31 eV and PBEsol by 0.29 eV), and by 1.1 at most, and had the right sign in 14 of the 14 of 0.2 eV or more. It missed 4 distances between lines of unlike elements by 0.34 eV on average, or 0.16% (HSE06 by 0.26 eV and PBEsol by 0.53 eV), and by 0.5 at most. That met our own marks. It had no case like this one, with such a species on this sort of substrate, so these values' errors may be larger. The scale of Ga is set in a metallic crystal, and carries over to other materials less well. On such scales r²SCAN's binding energies of gases were off from measurements by -0.1 to +0.1 eV for Sn, -1.2 to -0.3 eV for Ti, -1.1 to -0.3 eV for Cr, +0.3 to +0.4 eV for Fe and +0.2 to +0.9 eV for Co (at most 0.3%), and no other element was tested. A distance between such a line and another element's has that error too, and shifts between like compounds should be surer. On the molecules by which we chose the PAW files, r²SCAN's shifts differed on average from those of all-electron PySCF, whose whole core relaxes, by 0.04 eV for Ga (2%; 4 molecules; 0.29 eV in the final-state part alone), 0.05 eV for C (1%; 10 molecules; 0.03 eV in the final-state part alone), 0.18 eV for Si (7%; 6 molecules; 0.11 eV in the final-state part alone) and 0.04 eV for N (1%; 8 molecules; 0.02 eV in the final-state part alone). In tests on a few insulators and semiconductors, a line moved by 0.03 eV on average and 0.16 at most with the holes twice as far apart, at the same coverage (21 holes, in PBEsol); by 0.03 eV on average and 0.10 at most with a thicker slab (9 holes, in PBEsol); by 0.01 eV on average and 0.08 at most with a finer k-mesh (15 holes, in PBEsol); by 0.03 eV on average and 0.13 at most with a cutoff of 600 eV and exact projectors (9 holes, in r²SCAN). Between our thin slabs of one compound, the distance of the substrate's own lines from each other varies by up to about 0.4 eV (0.7 in SrTiO₃). No shift of a surface species from a free molecule was checked against measurements, and such a one also has the error of the face's vacuum level. The lines are for this coverage, and include the field of the species in the other cells. In three PBEsol tests outside metals, a quarter of the coverage moved a line by 0.14 to 0.37 eV, or 14 to 27% of the species' change to the vacuum level. A line also depends on its structure: bonds 0.02 Å shorter moved one molecule's Hf 4f by 0.22 eV.", "substrate": {"about": "Its own lines are of a hole on one atom near the clean slab's middle, which is only 3 Å under its outermost atoms, moved by their initial-state shifts to the mean of that element's atoms there.", "binding_energy_eV": {"Si 2p3/2": {"r²SCAN": 106.81, "HSE06": 106.81, "PBEsol": 106.73}, "N 1s": {"r²SCAN": 402.64, "HSE06": 402.66, "PBEsol": 402.81}}, "standard_deviation_of_those_atoms'_levels_in_r²SCAN_eV": {"Si": 0.15, "N": 0.25}, "electronic_permittivity_in_the_slab's_middle_in_r²SCAN": 4.3, "change_of_the_vacuum_level_from_the_clean_face's_in_r²SCAN_eV": -0.5}, "lines": [{"line": "Ga 2p3/2", "atom": "Ga1", "which_is": "Ga, bonded to 3 N of the surface", "atoms_like_it_with_itself": 1, "bond_lengths_ang": {"surface N": [1.93, 1.93, 1.93]}, "height_over_the_clean_face's_outermost_heavy_atom_ang": -0.4, "binding_energy_eV": {"r²SCAN": 1123.94, "HSE06": 1124.01, "PBEsol": 1123.73}, "shifts": [{"from": "free GaMe3's Ga bonded to 3 C", "eV": {"r²SCAN": 0.78, "HSE06": 0.85, "PBEsol": 0.66}, "initial-state_part_in_r²SCAN_eV": 2.32, "final-state_part_in_r²SCAN_eV": -1.54}], "in_r²SCAN": {"bader_charge_without_and_with_the_hole_e": [1.55, 1.8], "species'_gain_of_bader_electrons_with_the_hole": 0.65, "correction_for_the_hole's_images_already_included_eV": 1.85}}, {"line": "C 1s", "atom": "C2", "which_is": "C in CH3, bonded to 3 H, and to Si of the surface", "atoms_like_it_with_itself": 3, "bond_lengths_ang": {"H": [1.09, 1.09, 1.09], "surface Si": [1.86]}, "height_over_the_clean_face's_outermost_heavy_atom_ang": 1.4, "binding_energy_eV": {"r²SCAN": 289.42, "HSE06": 289.44, "PBEsol": 289.49}, "shifts": [{"from": "free GaMe3's C bonded to 3 H and Ga", "eV": {"r²SCAN": -0.15, "HSE06": -0.15, "PBEsol": -0.18}, "initial-state_part_in_r²SCAN_eV": 0.91, "final-state_part_in_r²SCAN_eV": -1.06}], "in_r²SCAN": {"bader_charge_without_and_with_the_hole_e": [-0.7, -1.4], "species'_gain_of_bader_electrons_with_the_hole": 0.27, "correction_for_the_hole's_images_already_included_eV": 2.08}}, {"line": "Si 2p3/2", "atom": "Si3", "which_is": "surface Si bonded to 3 N, and to C of the species", "atoms_like_it_with_itself": 3, "bond_lengths_ang": {"N": [1.73, 1.77, 1.78], "species C": [1.86]}, "height_over_the_clean_face's_outermost_heavy_atom_ang": -0.2, "binding_energy_eV": {"r²SCAN": 106.98, "HSE06": 107.01, "PBEsol": 106.92}, "shifts": [{"from": "the substrate's own line", "eV": {"r²SCAN": 0.17, "HSE06": 0.2, "PBEsol": 0.19}, "initial-state_part_in_r²SCAN_eV": 0.13, "final-state_part_in_r²SCAN_eV": 0.04}], "in_r²SCAN": {"bader_charge_without_and_with_the_hole_e": [2.98, 2.58], "correction_for_the_hole's_images_already_included_eV": 1.89}}, {"line": "N 1s", "atom": "N4", "which_is": "surface N bonded to 2 Si, and to Ga of the species", "atoms_like_it_with_itself": 3, "bond_lengths_ang": {"Si": [1.73, 1.74], "species Ga": [1.93]}, "height_over_the_clean_face's_outermost_heavy_atom_ang": -0.4, "binding_energy_eV": {"r²SCAN": 402.6, "HSE06": 402.66, "PBEsol": 402.8}, "shifts": [{"from": "the substrate's own line", "eV": {"r²SCAN": -0.03, "HSE06": 0.0, "PBEsol": -0.01}, "initial-state_part_in_r²SCAN_eV": 0.21, "final-state_part_in_r²SCAN_eV": -0.24}], "in_r²SCAN": {"bader_charge_without_and_with_the_hole_e": [-2.04, -1.59], "correction_for_the_hole's_images_already_included_eV": 1.85}}], "agreement_of_the_functionals": {"shifts_whose_sign_they_agree_on": 3, "shifts_whose_sign_they_disagree_on": 0, "other_shifts_within_0.1_eV_of_zero_in_one_or_more": 1, "their_mean_span": "0.07 eV, or 25% of the shifts' mean size"}, "clean_face's_top_atoms'_binding_energies_in_r²SCAN_eV": ["N bonded to 3 Si, 0.0 Å deep: 404.16", "Si bonded to 3 N, 0.5 Å deep: 107.24", "N bonded to 2 Si, 0.2 Å deep: 401.74", "Si bonded to 4 N, 1.6 Å deep: 106.64", "N bonded to 3 Si, 1.7 Å deep: 402.12", "N bonded to 3 Si, 1.7 Å deep: 402.98"], "structure": {"about": "In Å, with z along the outward normal. The atoms with lines are numbered, and the rest of the species and the slab's nearest atoms follow.", "cell_ang": [[13.158, 0.0, 0.0], [-6.579, 11.395, 0.0], [0.0, 0.0, 20.0]], "atoms": ["Ga1 0.00 0.00 0.00", "C2 2.17 1.42 1.80", "Si3 -2.69 0.30 0.20", "N4 -1.62 -1.05 0.02", "C -2.32 1.17 1.80", "H -1.37 0.87 2.25", "H -3.11 0.90 2.51", "H -2.32 2.25 1.70", "H 3.11 0.88 1.70", "H 1.44 0.75 2.25", "H 2.33 2.25 2.51", "C 0.15 -2.59 1.80", "H 0.78 -3.15 2.51", "H -0.07 -1.62 2.25", "H -0.79 -3.13 1.70", "Si -1.49 -2.19 -1.29", "N -2.32 1.10 -1.34", "N -4.44 -0.04 0.32", "Si 1.60 2.18 0.20", "Si 1.09 -2.48 0.20", "N -0.10 1.93 0.02", "N 1.72 -0.87 0.02", "N -0.20 -5.24 0.14", "N 4.63 2.45 0.14", "N -4.44 2.79 0.14", "N 2.25 -3.82 0.32", "N 2.19 3.86 0.32", "N 0.21 -2.55 -1.34", "Si -5.25 1.43 -0.11", "N -1.94 -1.36 -2.78", "N 2.11 1.46 -1.34", "Si 2.64 -0.19 -1.29", "Si -1.15 2.38 -1.29", "Si -2.68 0.22 -2.78", "N -2.21 -3.75 -1.21", "Si -5.28 -1.45 -0.12", "N -2.15 3.79 -1.21", "N 4.35 -0.04 -1.21", "Si 1.39 -5.26 -0.11"]}, "run_times": ["the ground state of a slab in VASP, in PBEsol and then r²SCAN and then HSE06, with its answer to a field (136 atoms): 1,017 s on 16 vCPUs (Intel Xeon).", "a core hole of a slab in VASP, in PBEsol and then r²SCAN and then HSE06, 4 runs (136 atoms): 650 to 825 s each on 16 vCPUs (AMD EPYC)."]}